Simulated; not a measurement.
{"film": "amorphous InGaZnO₄ of low density (5.53 g/cm³)", "defect": "one H in an oxygen vacancy", "method": "Plane-wave PAW DFT in VASP 6.6.1, with the potentials In_d, Ga_d_GW, Zn, O and H, at 450 eV, in a periodic amorphous cell of about 72 metal atoms, made self-consistent at the one k-point (¼, ¼, ¼). Each run begins with a rough one in PBEsol, which in a charged cell gives a BRMIX warning, as it starts from neutral atoms. Every run is a single point at a structure that r²SCAN relaxed in our DFT code, in a cell that a learned potential had quenched. A defect's structure is a minimum from a search about one site. It needn't be the lowest there, nor its charge the stable one. The cell has one defect for about 100 O, and a uniform background cancels any charge. Its O are matched to the perfect film's by the least movement, which also names any vacant site, and a distance from the defect is from the nearest of that site and its H. r²SCAN and LAK are meta-GGAs, and HSE06 is a screened hybrid. A quadrupole coupling, as NMR sees it, is C_Q = eQV_zz/h, where V_zz is the largest principal value in size of the electric field gradient at the nucleus, with the atoms at rest and no spin. η is that tensor's asymmetry, from 0 to 1, and near 1 the sign of C_Q means little. Q is 2.85783 for ²H, −25.58 for ¹⁷O, 772 for ¹¹⁵In, 107 for ⁷¹Ga and 122 for ⁶⁷Zn, in mb (Pyykkö, Mol. Phys. 116, 1328, 2018), the last good to 8%. The cores are frozen, so their polarisation is left out. The atoms described are any H, any hydroxyl's O, the nearest metal to any H on metal and, where electrons are trapped, the nearby metal or pair of metals whose spheres gain most s electrons in r²SCAN. Beside an H, those must also match the metals that hold the electrons in our DFT code. If that leaves no O or no metal, the most changed one is added, which is that within 4 Å whose 1s level the defect moves most, up or down. In, Ga and Zn count as bonded to O within 2.65, 2.35 and 2.5 Å, and to H within 2.45, 2.2 and 2.25, and H to O within 1.3.", "film's_making": "The film is modelled by 8 cubic, periodic and stoichiometric cells of 168 atoms, with no surface and no hydrogen of their own. A learned potential cooled each from a melt, at 10 K/ps from 1,900 to 700 K, in a swollen box that it then released, which left it less dense, with wider voids. r²SCAN relaxed the cells to zero pressure, though a cube keeps a shear stress of about 1 GPa, and aged them: it put a vacancy (neutral, and +2) or a proton at each O, or a hydride beside each metal atom, relaxed, undid that and relaxed again, and kept any form that was over 0.04 eV lower with no O–O or metal–metal bond. A wider search can still find lower ones. A sputtered or ALD film isn't made so, and its structure may differ.", "known_errors": "Against PySCF's r²SCAN with all electrons in 11 small molecules, the gradients at In, Ga and Zn were on average 10 to 12% too small with the usual potentials, and 2 to 4% with semicore ones, which free the next s and p shells. With either they were about 4% too small at O, and 3% too large at H. In four cells of amorphous InGaZnO₄, semicore potentials raised In's by 10%, Ga's by 9% and Zn's by 4%. No value here is corrected for that. In five defects' cells with the usual potentials, a cutoff of 600 eV or four k-points moved an element's in r²SCAN by under 1% on average. No larger cell was tried, and no second code has repeated a film.", "lab_check": "Against seven measured couplings of Zn, Ga and O in crystalline oxides and hydroxides, r²SCAN's median miss was 20%, which misses our bar of 15%, LAK's 20% and HSE06's 18%. r²SCAN's were 20 to 26% too small at three Ga, 43% at the one Zn, and up to 17% too large at three O. With semicore potentials, which we tried afterwards, its median miss was 18%. We found none at In or H, or in a film.", "series": "Quadrupole couplings: single H atoms in oxygen vacancies in amorphous InGaZnO₄ of low density (5.53 g/cm³)", "cell": {"name": "cell 5, site 166", "atoms_with_no_defect": "In24 Ga24 Zn24 O96", "side_Å": 13.09, "film's_density_g/cm³": 5.53}, "charge": "−1", "hydrogen_is": "H on metal", "metals_about_the_vacant_site_in_the_perfect_film": "GaZn3", "atoms_within_4_Å_of_the_defect_or_described_below,_by_their_numbers_in_this_cell,_xyz_in_Å": "the vacant site: -0.22 -0.99 0.40; H 167: 0.00 0.00 0.00; Zn 57: -1.17 0.70 0.99; Zn 59: 0.41 0.28 -1.62; Ga 43: 0.58 -1.08 2.49; Zn 52: -0.84 -3.22 -0.44; Zn 69: -2.41 -2.22 1.27; O 120: 2.21 -0.49 1.55; O 145: -1.17 -1.77 2.89; O 112: 0.98 -3.02 -1.09; O 136: -1.17 2.54 0.68; O 79: -2.93 -0.14 0.98; O 116: -0.12 0.59 2.91; O 100: -0.44 2.00 -2.21; O 163: 2.23 2.09 -0.46; O 97: -0.08 -0.99 -2.98; O 110: 2.29 -0.51 -2.16; In 0: 0.47 3.17 -0.29; Ga 37: 2.81 1.26 1.09; O 144: -2.67 0.26 -1.98; O 141: -0.05 -4.45 0.92; O 157: 1.62 -2.39 3.23; Ga 36: 1.41 -2.23 -2.65; Zn 62: 1.77 -4.12 0.27; O 77: -1.83 -3.26 -2.30; Ga 34: -3.85 -0.09 -0.68; Zn 53: -1.99 -1.35 -3.07; Ga 24: -2.30 1.97 -2.49; Ga 39: 3.17 -2.06 2.18", "about_this_form": ["In r²SCAN this form's highest filled level lies over the conduction edge or within 0.3 eV of it, so in a larger cell the band may take its electrons.", "Its H is bonded as at charge +1, and metals nearby trap the two further electrons. Except in Ga-rich films with no In, such forms nearly always lie over their site's form at +1 in HSE06, even with the Fermi level at the conduction edge."], "nuclei": [{"nucleus": "²H of atom 167", "is": "an H on metal", "neighbours_(and_how_many_O_each_metal_has)": "Zn at 1.69 Å (3 O), Zn at 1.69 Å (3 O); nearest O at 2.74 and 2.88 Å", "C_Q_MHz": {"r²SCAN": 0.066, "LAK": 0.068, "HSE06": 0.069}, "η": {"r²SCAN": 0.31, "LAK": 0.31, "HSE06": 0.31}}, {"nucleus": "¹⁷O of atom 120", "is": "the most changed O within 4 Å", "neighbours_(and_how_many_O_each_metal_has)": "Ga at 1.90 Å (4 O), Ga at 1.95 Å (4 O), Ga at 1.98 Å (4 O)", "from_the_defect_Å": 2.73, "in_the_perfect_film": "Ga at 1.84 Å (4 O), Ga at 1.88 Å (4 O), Ga at 2.06 Å (5 O)", "moved_from_there_Å": 0.14, "in_the_perfect_film_in_r²SCAN": {"C_Q_MHz": 4.78, "η": 0.87}, "C_Q_MHz": {"r²SCAN": 5.74, "LAK": 5.4, "HSE06": 5.94}, "η": {"r²SCAN": 0.67, "LAK": 0.69, "HSE06": 0.67}}, {"nucleus": "⁶⁷Zn of atom 57", "is": "the nearest metal to an H on metal", "neighbours": "O at 1.87, 1.95 and 2.19 Å; H at 1.69 Å; nearest metal Ga at 2.91 Å", "from_the_defect_Å": 1.69, "in_the_perfect_film": "O at 1.86, 1.99, 2.03 and 2.13 Å; nearest metal Ga at 2.71 Å", "moved_from_there_Å": 0.12, "in_the_perfect_film_in_r²SCAN": {"C_Q_MHz": 26.9, "η": 0.9}, "C_Q_MHz": {"r²SCAN": 23.1, "LAK": 23.5, "HSE06": 23.8}, "η": {"r²SCAN": 0.62, "LAK": 0.59, "HSE06": 0.61}}, {"nucleus": "⁶⁷Zn of atom 52", "is": "a metal with a share of the trapped electrons", "neighbours": "O at 1.95, 1.99 and 2.11 Å; nearest metal Zn at 2.52 Å", "from_the_defect_Å": 2.46, "in_the_perfect_film": "O at 1.96, 1.99, 2.01 and 2.03 Å; nearest metal Zn at 2.73 Å", "moved_from_there_Å": 0.5, "s_electrons_gained_in_r²SCAN": 0.08, "in_the_perfect_film_in_r²SCAN": {"C_Q_MHz": 14.4, "η": 0.53}, "C_Q_MHz": {"r²SCAN": 30.8, "LAK": 31.6, "HSE06": 32.0}, "η": {"r²SCAN": 0.33, "LAK": 0.35, "HSE06": 0.36}}], "other_atoms_within_4_Å": {"columns": "the atom (and its neighbours), its distance from the defect in Å, C_Q in MHz in the perfect film in r²SCAN, the same here in r²SCAN, LAK and HSE06, and η here in r²SCAN", "rows": ["Zn 59 (3 O and 1 H, was 5 O) 1.69 -32.1 18.5 19.0 19.0 0.95", "Ga 43 (4 O, was 5 O) 2.24 -19.1 42.7 42.8 44.3 0.51", "Zn 69 (3 O) 2.66 48.2 -17.5 -18.4 -19.3 0.62", "O 145 (InGaZn2) 2.78 2.57 3.76 3.60 3.88 0.73", "O 112 (GaZn2, was GaZn3) 2.79 -2.38 3.93 3.60 4.13 0.69", "O 136 (In2Zn) 2.88 4.58 4.88 4.44 5.18 0.08", "O 79 (InGaZn2) 2.90 -1.65 -2.32 -2.23 -2.44 0.52", "O 116 (InGaZn2) 2.96 2.06 2.58 2.50 2.57 0.20", "O 100 (In2GaZn) 3.01 3.48 -3.61 -3.51 -3.65 0.88", "O 163 (InGaZn) 3.09 4.98 4.96 4.68 5.13 0.54", "O 97 (GaZn3) 3.14 3.63 2.86 2.71 3.02 0.36", "O 110 (InGa2Zn) 3.19 -2.28 -2.11 -2.02 -2.17 0.81", "In 0 (5 O) 3.22 176 -216 -214 -228 0.81", "Ga 37 (4 O) 3.27 12.7 6.8 6.8 7.0 0.86", "O 144 (Ga2Zn) 3.33 5.58 5.51 5.17 5.67 0.33", "O 141 (InZn2) 3.50 -5.19 4.64 4.28 4.76 0.90", "O 157 (Ga2Zn) 3.66 5.74 5.05 4.67 5.28 0.23", "Ga 36 (5 O) 3.67 -7.0 -8.6 -8.7 -9.1 0.20", "Zn 62 (4 O) 3.72 -21.4 25.0 25.2 25.5 0.65", "O 77 (InZn3) 3.88 -2.48 -2.83 -2.60 -2.91 0.42", "Ga 34 (4 O) 3.89 18.0 12.3 12.3 12.9 0.81", "Zn 53 (5 O) 3.90 -22.6 -27.1 -27.5 -27.6 0.70", "Ga 24 (4 O) 3.92 14.8 -14.3 -14.3 -15.1 0.61", "Ga 39 (4 O) 3.98 21.7 24.4 24.4 25.5 0.42"]}, "run_times": ["r²SCAN ground state, with core levels and field gradients, in VASP, 2 runs (168 atoms): 612 to 653 s each on 16 vCPUs (Intel Xeon).", "LAK ground state, with core levels and field gradients, in VASP (168 atoms): 1,000 s on 16 vCPUs (AMD EPYC).", "HSE06 ground state, with core levels and field gradients, in VASP (168 atoms): 3,079 s on 16 vCPUs (AMD EPYC)."]}